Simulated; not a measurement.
{"formula": "Tl3Mg2NiF9", "space_group": "P-3m1", "property": "Bader charges", "method": {"name": "r²SCAN+U (U = 2.4 eV on Ni), with Bader's analysis of the density", "program": "our DFT code", "known_error": "In our tests on over 100 crystals, our DFT code's and VASP's mean charges of an element differed by 0.01 e in the median, and by about 0.3 e at most, in perchlorates, where our DFT code's match a calculation with all the electrons."}, "notes": ["A Bader charge is not an oxidation state: in a salt it's usually smaller, and in an alloy it also counts how the atoms share the space.", "Our own script averages the atoms' charges, and gives any maximum of the density on a bond between two like atoms of a non-metal or metalloid to those atoms.", "The values leave out spin–orbit coupling.", "The remaining notes are on the crystal's structure and ground state.", "In our tests on five chlorides and bromides, the gap in r²SCAN with a U was up to 1.5 eV too narrow. We have tested no fluoride, whose gap may be several eV too narrow.", "r²SCAN+U can choose the wrong magnetic order, or give one to a crystal that really has none."], "caution": "The crystal's structure or ground state is in some doubt; see the notes after the results.", "structure": {"cell": {"a": 5.774, "c": 7.074}, "sites": [["Tl", "1a", 0, 0, 0], ["Tl", "2d", "1/3", "2/3", 0.3369], ["Mg", "2d", "1/3", "2/3", 0.8362], ["Ni", "1b", 0, 0, 0.5], ["F", "3e", 0.5, 0, 0], ["F", "6i", 0.1674, 0.8326, 0.6679]], "relaxed_in": "r²SCAN+U (U = 2.4 eV on Ni)", "starting_structure": "a calculated one from the Alexandria database"}, "values": {"mean_charges_e": {"Tl": 0.88, "Mg": 1.8, "Ni": 1.5, "F": -0.86}, "mean_basin_volumes_Å3": {"Tl": 23.3, "Mg": 4.7, "Ni": 8.8, "F": 12.9}}, "ground_state": {"method": "r²SCAN+U", "program": "our DFT code", "energy_above_hull_meV_per_atom": 2, "magnetic_order": "antiferromagnetic", "kind_of_order_is_decided_in_this_method": false}, "notes_on_the_results": {"notes": ["The remaining notes are on the crystal's structure and ground state.", "The magnetic order is undecided, since the lowest states are too close to rank with confidence.", "The gap depends on the order: in r²SCAN+U and on the same k-points, another state, with a net moment of 2.0 μB per formula unit, has a gap that is 0.12 eV narrower."]}, "run_times": {"this_property": ["Our DFT code, r²SCAN+U single point with Bader charges (30 atoms, 144 k-points, spin-polarised): 1.9 min on 16 vCPUs (Intel Xeon)."]}}